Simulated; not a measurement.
{"formula": "RbCoTiSe3", "space_group": "P2_1/m", "property": "relaxed structure and formation energy", "method": {"name": "r²SCAN", "program": "dft", "known_error": "On compounds other than oxides and halides in our tests, it missed measured formation enthalpies by 0.06 eV per atom and volumes by 1.6% on average. Its competing phases and elements may have used any of our builds. Put on one zero, their energies agreed within 0.13 meV per atom in nine of ten, but about one magnetic run in fifty ended in another state."}, "notes": ["A learned potential took the relaxation's first steps, and DFT finished it. No distortion of lower symmetry was looked for, except any that an order of spins or orbitals brings, so the crystal may be unstable against one.", "The hull is built from a list of measured and predicted phases of these elements, in the same method. Most of those were relaxed by a learned potential and then loosely by DFT, which in a few left the potential's cell as it was.", "In our tests the cohesive energies of 22 transition metals missed by 0.4 eV per atom on average, and a compound carries its elements' errors in proportion.", "A label such as Se1 counts that element's sites, in the structure's order.", "Our list of phases has no other structure of this formula, so none was compared.", "A non-collinear magnetic order, of which none was calculated, may be lower.", "r²SCAN's large moments can open a gap in a chalcogenide or pnictide of Fe, Co or Ni that is really a metal, as FeSe is, though a real gap may also be over twice as wide.", "r²SCAN can choose the wrong magnetic order, or give one to a crystal that really has none.", "r²SCAN puts the magnetic metals Cr, Fe and Co too low in energy beside many of their compounds, so this crystal's energy above the hull may be too high."], "caution": "Some of these results are doubtful; see the notes after them.", "values": {"formation_energy_eV_per_atom": -1.115, "energy_above_hull_meV_per_atom": 2, "cohesive_energy_eV_per_atom": 4.07, "band_gap_eV": 0.37, "gap_is_direct": false, "least_direct_gap_eV": 0.48, "density_g_per_cm3": 4.83, "volume_Å3_per_atom": 24.58, "magnetic_order": "antiferromagnetic", "kind_of_order_is_decided_in_this_method": true, "net_moment_μB_per_formula_unit": 0.0, "dimensions_of_bonding": 3, "is_polar": false, "nearest_neighbours_Å": {"Co–Se": 2.37, "Ti–Se": 2.53, "Rb–Se": 3.38}, "neighbours": {"Rb": "7 Se at 3.38 to 3.53 Å", "Co": "4 Se (1 at 2.37, 2 at 2.44 and 1 at 2.47 Å), 2 Co at 2.72 Å and 2 Ti at 2.96 Å [CoSe₄ tetrahedron, angles 100 to 113°]", "Ti": "6 Se at 2.53 to 2.66 Å and 2 Co at 2.96 Å [TiSe₆ octahedron, angles 81 to 102°]", "Se1": "1 Co at 2.37 Å, 2 Ti at 2.59 Å and 3 Rb (2 at 3.46 and 1 at 3.51 Å)", "Se2": "3 Ti (2 at 2.62 and 1 at 2.66 Å) and 2 Rb at 3.38 Å", "Se3": "3 Co (2 at 2.44 and 1 at 2.47 Å), 1 Ti at 2.53 Å and 2 Rb at 3.53 Å"}, "shortest_distances_of_other_pairs_Å": {"Rb–Rb": 3.75, "Ti–Ti": 3.75}, "lowest_mixture_of_other_formulas": [{"formula": "Rb2TiSe3", "space_group": "C2/c", "share_of_atoms": 0.429, "formation_energy_eV_per_atom": -1.469, "structure_is_from": "Alexandria"}, {"formula": "RbTi4Se8", "space_group": "R-3m", "share_of_atoms": 0.309, "formation_energy_eV_per_atom": -1.389, "structure_is_by_analogy": true}, {"formula": "CoSe", "space_group": "F-43m", "share_of_atoms": 0.191, "formation_energy_eV_per_atom": -0.304, "structure_is_by_analogy": true}, {"formula": "Co", "share_of_atoms": 0.071}], "energy_above_that_mixture_meV_per_atom": 2}, "structure": {"cell": {"a": 8.902, "b": 3.745, "c": 9.779, "beta": 115.22}, "sites": [["Rb", "2e", 0.239, 0.25, 0.2552], ["Co", "2e", 0.0791, 0.25, 0.608], ["Ti", "2e", 0.6917, 0.25, 0.1635], ["Se", "2e", 0.1218, 0.25, 0.864], ["Se", "2e", 0.5246, 0.25, 0.8643], ["Se", "2e", 0.7779, 0.25, 0.4457]], "relaxed_in": "r²SCAN", "before_relaxation": {"source": "a calculated one from the Alexandria database", "space_group": "P2_1/m", "cell": {"a": 9.081, "b": 3.685, "c": 9.84, "beta": 116.73}, "sites": [["Rb", "2e", 0.2331, 0.25, 0.249], ["Co", "2e", 0.0841, 0.25, 0.5999], ["Ti", "2e", 0.6928, 0.25, 0.1671], ["Se", "2e", 0.1222, 0.25, 0.8555], ["Se", "2e", 0.5259, 0.25, 0.863], ["Se", "2e", 0.7883, 0.25, 0.4559]]}}, "notes_on_the_results": {"notes": ["Through its 4 Se, Co shares edges with 2 Co and 2 Ti, and corners with 2 Co (Co–Se–Co 100°) and 1 Ti. Through its 6 Se, Ti shares edges with 2 Co and 4 Ti, and a corner with 1 Co. That count leaves out Rb.", "The formation energy is relative to bcc Rb, ferromagnetic fcc Co (lower in r²SCAN than its usual form), ω-Ti (lower in r²SCAN than its usual form) and trigonal Se.", "Against the structure on which the magnetic orders were first compared, the lowest one's relaxation strains the crystal by up to 1.2% and shifts atoms by up to 0.12 Å.", "The band gap is indirect, from a point near k = (0.15, 0.07, −0.13) to the zone-boundary point k = (0, 0, 0.5). The least direct gap lies at Γ. Here k is in the reciprocal axes of the conventional cell."]}, "run_times": {"relaxation_and_ground_state": ["The learned potential PET-OMat, first guess at the structure, which DFT may not use (12 atoms): 7 s on 4 vCPUs (AMD EPYC).", "r²SCAN single point (12 atoms, 40 k-points, spin-polarised): 37 s on 4 vCPUs (Intel Xeon).", "r²SCAN single point, 16 runs: from 13 s (12 atoms, 168 k-points, light settings) to 2.3 min (24 atoms, 90 k-points, spin-polarised, light settings) on 16 vCPUs, summing to 11 min.", "r²SCAN relaxation, 3 runs (spin-polarised, 6 steps): from 46 s (12 atoms, 140 k-points) to 80 s (24 atoms, 36 k-points) on 16 vCPUs (Intel Xeon), summing to 3.3 min.", "r²SCAN single point with band energies, 2 runs (12 atoms, 144 k-points, spin-polarised): 74 s (bands at 52 k-points) and 79 s (bands at 150 k-points) on 16 vCPUs (Intel Xeon).", "Together these used 4.6 vCPU-hours."]}}